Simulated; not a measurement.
{"material": "amorphous SiO₂/largely crystalline HfO₂ with an oxide layer of 50% Ac and 50% Ce, at 3.6×10¹⁴ cations/cm²", "family": "thinner and thicker dipole layers between amorphous silica and largely crystalline hafnia", "design": {"dopant": "Ce", "codopant": "Ac", "share": 50, "cations": 4}, "added_cations_1e14_per_cm2": {"Ac": 1.81, "Ce": 1.81}, "method": "Learned potentials made this structure. NEP89 quenched the two films, and PET-MAD relaxed them, and then, with every mass set to 25 u, melted the middle of the stack at 5000 K, held it at 3200 K for 4.5 ps, cooled it to 1400 K in 9 ps and then to 100 K, and relaxed it. r²SCAN at 500 eV (PAW, Γ point, dipole correction) then relaxed it for up to 12 steps, towards 0.12 eV/Å. Atoms tagged 0 stayed where the potentials put them, and those tagged 2 moved as one body. The undoped stacks' and crystalline oxides' values were calculated beforehand in the DFT code, with the same PAW files. A threshold shift is the vacuum step of a blank, which is the same stack with a layer of HfO₂, less this stack's. The blank's layer has as many cations as this one. What HSE06 adds to the blank is taken from a blank with eight. No cell was tested for whether bonds still join the silica to the hafnia.", "check_against_measurements": "At this dose the method failed its check. With La, Al and Y, mean shifts from the blank were 0.165 V off, where predicting no shift gives 0.166, though the three came out in the measured order. From the stack with no layer, which wasn't the check's zero, they were 0.05 V off. The measured values were interpolated or scaled from other doses, and the other elements and quantities are unchecked at this one. No measured shift was compared for Ac. No measured shift was compared for Ce.", "limits": "There is no silicon channel, gate metal or fixed charge, and the layer was put at the interface by hand. The potentials have no explicit long-range electrostatics. PET-MAD's energies favour large dipoles more than r²SCAN's do, so it probably exaggerates differences between layers. The slab's free faces can set its gap. The melt's height is fixed by an assumed volume for each oxide, which the added thickness mostly repeats.", "note": "This is one small glass. Its step scatters from glass to glass by 0.6 to 1.2 V, depending on the layer, so only the mean of many is a prediction. A state's shares are as the DFT code divides it among the atoms, and another division would give other shares.", "zero_of_the_shifts": "The blank only adds HfO₂ to HfO₂, which should shift nothing, yet its vacuum step lies 0.21 ± 0.05 V from that of the stack with no layer, for an unknown cause. So the zero of these shifts is unsure by about that much, and those from the blank were mostly more negative than the measured ones.", "threshold_shift_of_all_cells_V": {"mean": -0.385, "standard_error": 0.079, "cells": 124, "mean_from_the_stack_with_no_layer": -0.179}, "r2SCAN": {"vacuum_step_hafnia_less_silica_eV": -0.559, "slab_gap_eV": 1.438, "highest_filled_state_shares": {"Si": 0.0, "O": 0.95, "Hf": 0.04, "Ce": 0.0, "Ac": 0.0}, "lowest_empty_state_shares": {"Si": 0.0, "O": 0.03, "Hf": 0.0, "Ce": 0.97, "Ac": 0.0}, "threshold_shift_V": -1.605, "largest_force_left_eV_per_angstrom": 0.614, "dopants": {"Ac": {"effective_coordination_number": 5.16, "oxygen_bond_angstrom": 2.476, "share_of_its_oxygens_on_Si": 0.15, "share_of_its_oxygens_on_Hf": 0.85}, "Ce": {"effective_coordination_number": 3.28, "oxygen_bond_angstrom": 2.097, "share_of_its_oxygens_on_Si": 0.5, "share_of_its_oxygens_on_Hf": 0.75}}, "Si_O_Si_bridges": 44, "oxygens_on_one_Si": 8, "O_O_bonds": 0}, "structure_from_the_learned_potentials": {"cell_angstrom": [10.5, 10.5, 28.0], "elements": "Si Si O O Si O Si O O O O O Si O O O Si O O O O Si O O Si O O O O O Si O O O O O O Si O O Si O O O Si O O O O O O Si O Si O O O Si O Si Si O Si Si Si Si Si O Si O Si O O O O Hf O Hf O O Hf O O Hf Hf Hf O Hf Hf O Hf O O O O O O O O Hf Hf O O O Hf Hf O Hf O O O O O Hf O O Hf Hf O O O Hf O O O O O Hf O O O Hf Hf O O O O Hf Hf Hf O O O O O O O O Ce O Ce O Ac O Ac", "tags": "11101100101010010100111100111001100011101110011100100000011110100000011022212222111112112111122221212221221222112112221111211121112221221121212111111111111", "positions_angstrom": [[10.428, 9.594, 9.729], [8.58, 6.626, 12.801], [9.66, 8.153, 9.626], [8.092, 8.083, 7.718], [0.019, 2.004, 8.768], [5.634, 8.719, 12.504], [3.524, 4.917, 7.744], [3.116, 3.634, 6.799], [1.312, 9.04, 12.942], [4.098, 6.416, 5.252], [4.436, 3.376, 11.324], [0.769, 2.7, 5.823], [10.258, 9.348, 12.681], [2.774, 8.664, 6.222], [2.64, 6.227, 7.385], [7.702, 1.526, 9.633], [5.498, 5.743, 5.884], [10.106, 2.4, 10.303], [1.29, 6.825, 5.296], [4.812, 10.078, 5.816], [3.879, 9.309, 10.842], [4.351, 4.925, 10.647], [5.389, 0.914, 11.534], [3.035, 1.145, 10.403], [6.309, 0.128, 6.01], [5.06, 5.32, 7.391], [1.543, 9.398, 9.676], [3.716, 6.055, 11.561], [3.453, 4.618, 9.32], [6.863, 2.955, 7.453], [2.055, 2.389, 6.779], [5.157, 2.061, 9.149], [9.728, 0.073, 13.665], [10.346, 6.828, 7.637], [1.585, 2.335, 8.337], [8.13, 5.674, 8.731], [9.89, 2.654, 14.145], [8.526, 2.368, 10.751], [3.846, 10.47, 13.343], [6.619, 6.899, 5.828], [8.871, 1.489, 13.737], [10.198, 0.375, 8.692], [5.869, 5.334, 10.207], [3.594, 10.123, 8.251], [2.75, 7.057, 5.991], [8.139, 6.344, 11.246], [5.008, 7.511, 14.805], [8.275, 1.786, 12.227], [6.418, 1.572, 5.251], [9.166, 7.465, 5.396], [7.914, 3.843, 10.709], [3.431, 10.082, 6.645], [10.021, 4.987, 5.886], [7.791, 7.989, 6.111], [2.642, 0.963, 6.281], [6.151, 4.342, 5.277], [6.517, 0.387, 7.595], [6.23, 8.125, 13.929], [10.068, 10.095, 11.225], [2.979, 10.103, 9.742], [4.474, 1.925, 10.588], [9.66, 3.036, 7.806], [7.474, 5.299, 10.218], [9.029, 7.041, 8.557], [10.364, 6.546, 6.026], [6.956, 3.012, 5.82], [6.589, 1.735, 8.481], [8.534, 3.008, 5.424], [9.867, 3.431, 6.231], [9.361, 8.037, 12.786], [4.705, 9.995, 12.098], [7.341, 9.453, 5.558], [5.942, 7.353, 22.743], [8.334, 9.102, 20.736], [3.134, 0.352, 22.691], [0.403, 6.742, 17.445], [5.613, 2.103, 20.932], [9.751, 0.349, 21.221], [5.941, 0.353, 22.743], [3.085, 9.104, 20.734], [8.623, 9.035, 18.499], [7.584, 1.39, 14.701], [4.287, 0.618, 19.067], [3.429, 4.265, 15.448], [10.247, 4.658, 15.135], [7.086, 9.102, 22.321], [1.727, 0.085, 18.244], [8.577, 1.967, 18.488], [4.5, 7.353, 21.216], [4.479, 7.442, 19.003], [3.274, 9.342, 18.527], [1.498, 5.072, 18.156], [1.472, 3.738, 15.325], [5.613, 5.602, 20.931], [3.084, 2.104, 20.734], [0.692, 0.35, 22.747], [3.084, 5.606, 20.734], [9.559, 3.717, 19.182], [8.382, 3.854, 22.695], [5.241, 2.259, 18.108], [1.837, 5.6, 22.321], [5.941, 3.854, 22.745], [0.362, 9.101, 20.933], [3.545, 2.755, 14.008], [7.087, 5.602, 22.322], [1.837, 2.1, 22.321], [4.502, 9.252, 16.986], [7.086, 2.102, 22.322], [0.692, 3.851, 22.749], [3.132, 3.853, 22.689], [7.068, 3.424, 18.259], [2.843, 5.804, 14.134], [8.334, 2.104, 20.737], [3.279, 5.765, 18.622], [5.471, 1.514, 16.177], [3.134, 7.353, 22.692], [9.75, 7.35, 21.222], [4.501, 3.854, 21.217], [10.264, 2.056, 17.284], [3.56, 2.952, 16.999], [1.501, 0.298, 15.449], [8.127, 5.198, 18.536], [0.362, 5.601, 20.935], [9.346, 5.186, 16.912], [6.821, 0.891, 18.329], [6.674, 6.149, 17.726], [0.361, 2.101, 20.936], [0.274, 0.114, 16.874], [6.988, 8.701, 17.472], [0.649, 6.402, 15.556], [0.694, 7.35, 22.746], [1.838, 9.099, 22.32], [9.75, 3.85, 21.222], [8.669, 0.149, 16.861], [8.383, 7.353, 22.696], [8.383, 0.351, 22.694], [9.565, 0.259, 19.175], [5.373, 7.407, 16.933], [4.501, 0.354, 21.218], [6.764, 10.481, 16.349], [5.612, 9.104, 20.931], [6.891, 9.318, 14.733], [8.334, 5.605, 20.736], [4.01, 5.846, 16.767], [2.082, 7.597, 18.213], [4.287, 3.938, 19.143], [9.34, 7.123, 18.997], [10.175, 8.672, 17.213], [5.592, 2.336, 14.031], [5.473, 4.095, 14.883], [3.066, 7.422, 13.18], [9.409, 5.437, 13.468], [1.73, 2.647, 18.531], [7.208, 6.886, 13.613], [1.734, 1.361, 13.567]]}, "structure_after_r2SCAN": {"cell_angstrom": [10.5, 10.5, 28.0], "elements": "Si Si O O Si O Si O O O O O Si O O O Si O O O O Si O O Si O O O O O Si O O O O O O Si O O Si O O O Si O O O O O O Si O Si O O O Si O Si Si O Si Si Si Si Si O Si O Si O O O O Hf O Hf O O Hf O O Hf Hf Hf O Hf Hf O Hf O O O O O O O O Hf Hf O O O Hf Hf O Hf O O O O O Hf O O Hf Hf O O O Hf O O O O O Hf O O O Hf Hf O O O O Hf Hf Hf O O O O O O O O Ce O Ce O Ac O Ac", "tags": "11101100101010010100111100111001100011101110011100100000011110100000011022212222111112112111122221212221221222112112221111211121112221221121212111111111111", "positions_angstrom": [[10.465, 9.576, 9.764], [8.348, 6.61, 12.798], [9.702, 8.132, 9.616], [8.092, 8.083, 7.718], [0.026, 1.999, 8.774], [5.746, 8.977, 12.704], [3.524, 4.917, 7.744], [3.116, 3.634, 6.799], [0.957, 8.642, 12.911], [4.098, 6.416, 5.252], [4.365, 3.446, 11.349], [0.769, 2.7, 5.823], [10.016, 9.248, 12.677], [2.774, 8.664, 6.222], [2.64, 6.227, 7.385], [7.759, 1.497, 9.567], [5.498, 5.743, 5.884], [10.103, 2.412, 10.304], [1.29, 6.825, 5.296], [4.812, 10.078, 5.816], [4.113, 9.353, 10.704], [4.312, 4.978, 10.642], [5.191, 1.011, 11.814], [3.022, 1.161, 10.405], [6.309, 0.128, 6.01], [5.06, 5.32, 7.391], [1.592, 9.402, 9.802], [3.687, 6.149, 11.501], [3.427, 4.627, 9.311], [6.863, 2.955, 7.453], [2.055, 2.389, 6.779], [5.222, 2.026, 9.29], [9.655, 0.03, 13.652], [10.346, 6.828, 7.637], [1.585, 2.335, 8.337], [8.13, 5.674, 8.731], [9.436, 2.601, 14.3], [8.513, 2.347, 10.722], [3.403, 10.075, 13.16], [6.619, 6.899, 5.828], [8.651, 1.33, 13.715], [10.261, 0.358, 8.717], [5.839, 5.328, 10.185], [3.594, 10.123, 8.251], [2.75, 7.057, 5.991], [8.116, 6.314, 11.208], [4.597, 7.399, 14.588], [8.223, 1.726, 12.168], [6.418, 1.572, 5.251], [9.166, 7.465, 5.396], [7.862, 3.81, 10.681], [3.431, 10.082, 6.645], [10.021, 4.987, 5.886], [7.791, 7.989, 6.111], [2.642, 0.963, 6.281], [6.151, 4.342, 5.277], [6.517, 0.387, 7.595], [5.979, 7.957, 13.954], [9.986, 10.042, 11.24], [3.037, 10.115, 9.758], [4.435, 1.961, 10.693], [9.66, 3.036, 7.806], [7.44, 5.276, 10.188], [9.029, 7.041, 8.557], [10.364, 6.546, 6.026], [6.956, 3.012, 5.82], [6.589, 1.735, 8.481], [8.534, 3.008, 5.424], [9.867, 3.431, 6.231], [8.912, 8.119, 12.847], [4.599, 9.973, 12.153], [7.341, 9.453, 5.558], [5.789, 7.378, 22.68], [8.181, 9.127, 20.673], [2.981, 0.377, 22.628], [0.294, 6.743, 17.368], [5.46, 2.128, 20.869], [9.598, 0.374, 21.158], [5.788, 0.378, 22.68], [2.932, 9.128, 20.671], [8.486, 9.02, 18.474], [7.277, 0.902, 14.463], [4.123, 0.649, 18.99], [3.28, 4.264, 15.407], [10.116, 4.608, 15.105], [6.932, 9.127, 22.258], [1.568, 0.056, 18.122], [8.42, 2.0, 18.452], [4.347, 7.378, 21.153], [4.36, 7.474, 18.913], [3.148, 9.373, 18.444], [1.396, 5.071, 18.056], [1.318, 3.587, 15.155], [5.46, 5.627, 20.868], [2.931, 2.128, 20.671], [0.539, 0.374, 22.684], [2.931, 5.631, 20.671], [9.422, 3.741, 19.111], [8.229, 3.878, 22.632], [5.097, 2.342, 18.08], [1.684, 5.624, 22.258], [5.788, 3.878, 22.682], [0.209, 9.126, 20.87], [3.607, 2.65, 14.07], [6.934, 5.627, 22.258], [1.684, 2.125, 22.258], [4.368, 9.32, 16.869], [6.933, 2.126, 22.259], [0.539, 3.875, 22.686], [2.979, 3.877, 22.626], [6.925, 3.498, 18.224], [2.633, 5.524, 13.89], [8.181, 2.128, 20.674], [3.157, 5.815, 18.542], [5.469, 1.646, 16.143], [2.981, 7.378, 22.629], [9.596, 7.375, 21.158], [4.348, 3.878, 21.154], [10.067, 2.011, 17.213], [3.422, 2.956, 16.942], [1.269, 0.211, 15.347], [8.009, 5.239, 18.462], [0.209, 5.625, 20.872], [9.249, 5.181, 16.846], [6.652, 0.971, 18.288], [6.67, 6.229, 17.481], [0.208, 2.126, 20.873], [0.075, 0.063, 16.797], [6.689, 8.814, 17.829], [0.628, 6.306, 15.497], [0.54, 7.375, 22.683], [1.685, 9.124, 22.257], [9.596, 3.875, 21.159], [8.44, 0.032, 16.806], [8.23, 7.378, 22.633], [8.23, 0.376, 22.631], [9.406, 0.274, 19.108], [5.309, 7.466, 16.805], [4.348, 0.379, 21.155], [6.503, 10.418, 16.437], [5.459, 9.128, 20.868], [6.577, 8.632, 15.307], [8.181, 5.629, 20.673], [3.89, 5.88, 16.689], [1.952, 7.614, 18.149], [4.159, 3.984, 19.08], [9.235, 7.11, 18.945], [10.011, 8.62, 17.101], [5.678, 2.578, 14.113], [5.34, 4.32, 14.926], [2.737, 7.322, 13.2], [9.222, 5.479, 13.507], [1.569, 2.627, 18.5], [6.872, 6.706, 13.462], [1.63, 1.438, 13.584]]}, "run_times": ["melt and quench of 2 cells with the learned potential PET-MAD, 64 runs (155 atoms): 1,849 to 4,348 s each on 4 vCPUs (AMD EPYC, Intel Xeon).", "r²SCAN relaxation, 128 runs (155 atoms): 403 to 8,822 s each on 16 vCPUs (AMD EPYC, Intel Xeon).", "HSE06 single point, 4 runs (155 atoms): 722 to 1,228 s each on 16 vCPUs (AMD EPYC, Intel Xeon)."]}